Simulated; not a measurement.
{"formula": "Cs2Pu2O7", "space_group": "C2/m", "property": "effective masses", "method": {"name": "r²SCAN without spin–orbit coupling or phonons, as the bare bands' conductivity masses, averaged over each edge's carriers at 300 K", "program": "The DFT code and BoltzTraP2 26.3.1", "known_error": "We have no test on magnets or on bands as narrow as its electrons', whose masses depend strongly on the functional, and whose real carriers often hop as small polarons."}, "notes": ["A carrier's mass is the harmonic mean over directions.", "The distance to the next band is the least at one k-point, among the states within 0.1 eV of the edge.", "The masses are averaged over magnetic domains.", "A density-of-states mass is that of one band with both spins which would hold as many carriers.", "The moments are held in their order, which a real crystal may have lost at 300 K. Another order, even of nearly the same energy, can halve or double a heavy mass.", "Values are capped at 50 mₑ. A heavier mass is only rough, and the interpolation's noise can make it far too light.", "In reality an actinide's 5f bands are much changed by spin–orbit coupling and by correlation, which are left out, so the figures for any edge that is made of them are only a rough guide.", "Coordinates of k are in the reciprocal axes of the conventional cell.", "The remaining notes are on the crystal's structure and ground state.", "A partly filled 5f shell has several states in r²SCAN, and a calculation can end in one that is up to 0.1 eV per atom above the lowest, with another gap and another ranking of the magnetic orders.", "r²SCAN puts the filled 5f levels of plutonium too high and the empty ones too low, so the real gap may be much wider than r²SCAN's, as it was by 1.5 to 2 eV in our tests of three dioxides.", "r²SCAN can choose the wrong magnetic order, or give one to a crystal that really has none."], "caution": "Some of these results are doubtful; see the notes after them.", "structure": {"cell": {"a": 14.283, "b": 4.393, "c": 7.375, "beta": 114.12}, "sites": [["Cs", "4i", 0.4053, 0, 0.6124], ["Pu", "4i", 0.1507, 0, 0.9921], ["O", "2a", 0, 0, 0], ["O", "4i", 0.0927, 0, 0.7229], ["O", "4i", 0.2058, 0, 0.261], ["O", "4i", 0.3122, 0, 0.003]], "relaxed_in": "r²SCAN", "starting_structure": "a guess, made by putting other elements into another crystal's structure, and relaxing or resizing it with learned potentials"}, "values": {"electron_mass_mₑ": 10, "electron_masses_by_direction_mₑ": {"along b": 3.6, "along a": "over 50", "normal to the ab plane": "over 50"}, "electron_density_of_states_mass_mₑ": 9.8, "effective_density_of_conduction_states_at_300_K_per_cm3": 7.7e+20, "conduction_bottom_at": "zone-boundary point k = (0.5, 0.5, 0)", "distance_to_the_next_conduction_band_of_its_spin_eV": 0.17, "distance_to_the_conduction_bottom_of_the_other_spin_eV": 0.6, "hole_mass_mₑ": 2.4, "hole_masses_by_direction_mₑ": {"along a": 1.4, "along b": 2.0, "normal to the ab plane": "over 50"}, "hole_density_of_states_mass_mₑ": 2.3, "effective_density_of_valence_states_at_300_K_per_cm3": 8.5e+19, "valence_top_at": "Γ", "distance_to_the_next_valence_band_of_its_spin_eV": 0.55, "distance_to_the_valence_top_of_the_other_spin_eV": 0.68}, "ground_state": {"method": "r²SCAN", "program": "dft", "energy_above_hull_meV_per_atom": 0, "magnetic_order": "ferromagnetic", "kind_of_order_is_decided_in_this_method": false}, "notes_on_the_results": {"notes": ["Electrons, whose edge lies at the zone-boundary point k = (0.5, 0.5, 0): 3.56 mₑ along b, 54 along a and 7200 normal to the ab plane, with a harmonic mean of 10.0. Their density-of-states mass, that of one band with both spins which would hold as many carriers as all their valleys do, is 9.80 mₑ. At the edge's own wavevector, the next band of its spin lies 0.38 eV higher. Among the states within 0.1 eV of the edge, that vertical distance falls to about 0.17 eV. The other spin's edge lies about 0.60 eV higher.", "Holes, whose edge lies at Γ: 1.35 mₑ along a, 1.97 along b and 120 normal to the ab plane, with a harmonic mean of 2.39. Their density-of-states mass, that of one band with both spins which would hold as many carriers as all their valleys do, is 2.25 mₑ. At the edge's own wavevector, the next band of its spin lies 0.77 eV lower. Among the states within 0.1 eV of the edge, that vertical distance falls to about 0.55 eV. The other spin's edge lies about 0.68 eV lower.", "HSE06 puts the conduction bottom at Γ, so the electrons' masses may differ from these.", "The gap of these bands, 0.64 eV, is well under HSE06's, 2.33, so their edges may be other states than the real ones, or have other shapes.", "The remaining notes are on the crystal's structure and ground state.", "The ground state's moments on plutonium are the spins alone, without the orbital moments that spin–orbit coupling brings. The real moments on plutonium, and their order, may be quite different, or they may vanish.", "The magnetic order is undecided, since an order that lay near or below parallel spins in rougher runs has no final run on this structure.", "The gap depends on the magnetic order: on the k-points of the final runs in r²SCAN, an order with opposed spins at +12.8 meV per Pu has a gap about 0.3 eV wider than the given order's.", "A distortion to a lower symmetry strains the crystal by up to 0.4% and shifts atoms by up to 0.03 Å, which is averaged out in the structure that is given."]}, "run_times": {"this_property": ["r²SCAN single point with band energies, 6 runs (11 atoms, 200 k-points, spin-polarised): from 60 s (bands at 121 k-points) to 1.8 min (bands at 243 k-points) on 16 vCPUs, summing to 8.1 min.", "BoltzTraP2, band interpolation and Boltzmann transport (11 atoms, 5 bands, 631 irreducible k-points): 11 s on 4 vCPUs (Intel Xeon).", "Together these used 2.2 vCPU-hours."]}}